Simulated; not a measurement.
{"material": "amorphous Ta₆₂Si₃₈", "nominal_atomic_percent": {"Si": 38.0, "Ta": 62.0}, "how_its_cells_were_made": "The learned potential PET-MAD-S 1.6 cooled 6 melts of about 100 atoms (starting temperature 2800 to 3100 K) at 31 to 34 K/ps, with its pressure corrected to DFT's, to 45% of their starting temperature, and then to 300 K in a few ps. VASP, in r²SCAN at one k-point, without spin, then relaxed each glass's atoms and volume at 0 K. So fast a quench leaves more disorder than a real glass has, and the composition may really crystallise or unmix.", "cells": 6, "density": {"method": "The volume that VASP's r²SCAN gave after the learned potential's quench.", "known_error": "Against 31 measured amorphous metals it was 3% high on average, and its root-mean-square error in a change was 9%.", "g_per_cm3": 12.5}, "resistivity": {"method": "Calculated by the Kubo–Greenwood formula, in r²SCAN without spin, by our plane-wave PAW DFT code, at 500 eV on a shifted 3×3×3 mesh. The formula's delta function is broadened to a half-width of 0.1 eV at 1/e of its height. The cells' conductivities are averaged over the axes and then over the cells. The structure is VASP's relaxed one, with no thermal motion, so the temperature enters only by the Fermi function. Spin–orbit coupling, localisation beyond the cell, and a real sample's impurities, voids and surfaces are left out.", "known_error": "It narrowly missed our bar on 93 measured amorphous metals with under 40% of Mn, Fe and Co. It was about 10% low on average, and the root-mean-square error of the logarithm was 26% (32% among films), against 53% for one constant. By a split made afterwards, the 71 that are based on transition metals give 21% against 28%, with 83% of clearly different pairs in the right order, where our bar is 85%. All ten that measure over 300 µΩ cm came out at 0.4 to 0.7 of that. Only one of the 93 held nitrogen, and none was a boride or phosphide of an early transition metal.", "numerical_tests": "In tests on other cells, a 4×4×4 mesh moved seven resistivities by −2 to +7%. In PBEsol, 200 atoms moved three glasses' by about 1%, and raised a better conductor's by 19%. Our own sum on VASP's matrix elements agreed within 3% in three cells, in r²SCAN and PBEsol.", "cautions": ["Some of these results are doubtful; see the notes after them."], "at_300_k_microohm_cm": 195.0, "its_standard_error_over_the_cells": 3.0, "by_cell_microohm_cm": {"1": 199.0, "2": 185.0, "3": 190.0, "4": 202.0, "5": 193.0, "6": 201.0}, "at_other_broadenings_microohm_cm": {"0.05 eV": 210.0, "0.2 eV": 190.0, "0.4 eV": 183.0}, "notes_on_the_results": {"cautions": ["In cells 1, 4 and 6, the program found no broadening at which the conductivity is level at 300 K.", "Among the checked alloys that were calculated at 100 to 200 µΩ cm, one constant did as well as this method (22%), so a small difference from another such alloy may not be real."]}}, "thermal_conductivity": {"method": "The electrons' part is from the same Kubo–Greenwood sums, in r²SCAN without spin, by our plane-wave PAW DFT code. The vibrations' part is by the harmonic theory of Allen and Feldman, in r²SCAN without spin, by our plane-wave PAW DFT code. That relaxed the atoms of cells 1 and 2 again, and found the force constants by perturbation theory, at 500 eV and Γ with the levels smeared by 0.2 eV. They were interpolated to 4×4×4 wavevectors, and the theory's delta function was given a standard deviation of 0.51 meV. The structure is frozen at every temperature. Anharmonicity and the long free paths of sound waves are left out.", "known_error": "It failed our check on 17 totals from laboratories, with a root-mean-square error of the logarithm of 44%, against 42% for a guess from one resistivity for all. Without one paper's three Fe–Sn films, whose values are indirect, those are 27 and 39%. By a split made afterwards, the seven non-magnetic ones, all bulk glasses of Zr or Pd, give 9 and 15%, but are too few to judge by. The electrons' part has the resistivity's error. In five non-magnetic glasses the vibrations' part was 0.4 to 0.8 of what the measured total leaves after the Wiedemann–Franz law. Only room temperature was compared.", "total_at_300_k_w_per_m_k": 4.13, "electrons_part_at_300_k_w_per_m_k": 3.71, "their_lorenz_number_v2_per_k2": 2.41e-08, "vibrations_part_at_300_k_w_per_m_k": 0.42, "total_by_temperature_w_per_m_k": {"100 K": 1.61, "150 K": 2.27, "200 K": 2.9, "250 K": 3.51, "300 K": 4.13, "400 K": 5.39, "500 K": 6.67, "600 K": 7.97}}, "thermopower": {"method": "The same Kubo–Greenwood sums, in r²SCAN without spin, by our plane-wave PAW DFT code.", "known_error": "It isn't converged in the mesh or the broadening, and halving or doubling that flipped its sign in about a third of 270 alloys. In three papers' nine glasses, eight of them based on Ca or Ga, its sign was right, and its root-mean-square error was 4 µV/K, against 6 for guessing zero. It didn't follow their changes with composition.", "at_300_k_microvolt_per_k": -2.5, "its_standard_error_over_the_cells": 2.0, "at_other_broadenings_microvolt_per_k": {"0.05 eV": 2.6, "0.2 eV": -2.2}}, "density_of_states": {"method": "Our sums over the same levels, in r²SCAN without spin, by our plane-wave PAW DFT code, each broadened by exp(−x²/s²) with s = 0.15 eV, and counting both spins.", "known_error": "It wasn't checked against measurements. A measured Sommerfeld coefficient is larger than the bare one, by the electrons' coupling to vibrations and spins.", "at_the_fermi_level_per_ev_and_atom": 0.47, "bare_sommerfeld_coefficient_mj_per_k2_and_mole_of_atoms": 1.1, "by_depth_below_the_fermi_level_per_ev_and_atom": {"0.5 eV": 0.55, "1 eV": 0.68, "1.5 eV": 0.81, "2 eV": 0.85, "2.5 eV": 0.8, "3 eV": 0.71, "3.5 eV": 0.67, "4 eV": 0.58, "4.5 eV": 0.48, "5 eV": 0.4, "5.5 eV": 0.35, "6 eV": 0.33, "6.5 eV": 0.27, "7 eV": 0.01, "7.5 eV": 0.12, "8 eV": 0.17}}, "thermodynamics": {"method": "Our harmonic sums over the modes of cells 1 and 2, in r²SCAN without spin, by our plane-wave PAW DFT code, at constant volume and with no part for electrons or spins.", "known_error": "They weren't checked against measurements. They leave out anharmonicity, expansion, the glass transition and the configurational entropy.", "heat_capacity_j_per_g_k": {"100 K": 0.114, "150 K": 0.146, "200 K": 0.165, "250 K": 0.177, "300 K": 0.184, "400 K": 0.191, "500 K": 0.195, "600 K": 0.198}, "vibrational_entropy_at_300_k_j_per_k_and_mole_of_atoms": 31.5, "zero_point_energy_mev_per_atom": 38.0}, "run_times": ["r²SCAN ground state and Kubo–Greenwood sums in our DFT code, 6 runs (100 atoms): 171 to 243 s each on 16 vCPUs (AMD EPYC).", "r²SCAN relaxation, perturbation theory and Allen–Feldman sums in our DFT code, 2 runs (100 atoms): 531 to 602 s each on 16 vCPUs (AMD EPYC)."]}